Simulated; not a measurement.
{"formula": "Y2AgIn2", "space_group": "Amm2", "property": "plasma frequency and Fermi velocity", "method": {"name": "r²SCAN", "program": "The DFT code and BoltzTraP2 26.3.1", "known_error": "In our tests on 28 metals, its plasma frequencies missed the measured ones by 13% in the median and were mostly too high, most of all in the magnets Fe and FeSn, at 1.7 and 2.6 times the measured."}, "notes": ["BoltzTraP2 interpolated the bands from 288 irreducible k-points. The sums over the Fermi surface are at 300 K, without spin–orbit coupling. The plasma frequency is Drude's, unscreened. All electrons are taken to have one mean free path λ, which isn't calculated. Correlations that make electrons heavier are left out."], "structure": {"cell": {"a": 3.525, "b": 4.678, "c": 14.977}, "sites": [["Y", "2a", 0, 0, 0], ["Y", "2a", 0, 0, 0.232], ["Ag", "2b", 0.5, 0, 0.4184], ["In", "2b", 0.5, 0, 0.6126], ["In", "2b", 0.5, 0, 0.8185]], "relaxed_in": "r²SCAN", "starting_structure": "a calculated one from the Alexandria database"}, "values": {"plasma_frequency_eV": 3.9, "rms_fermi_velocity_1e5_m_per_s": 4.41, "resistivity_times_mean_free_path_1e-16_ohm_m2": 15.6, "lowest_plasma_frequency_eV": 3.4, "highest_plasma_frequency_eV": 4.52, "resistivity_times_mean_free_path_along_best_axis_1e-16_ohm_m2": 12.2, "resistivity_times_mean_free_path_along_worst_axis_1e-16_ohm_m2": 18.4}, "ground_state": {"method": "r²SCAN", "program": "dft", "energy_above_hull_meV_per_atom": 36, "magnetic_order": "none"}, "notes_on_the_results": {"notes": ["The plasma frequency is 4.52 eV along a, 3.70 along c and 3.40 along b, with a root mean square of 3.90. On their own k-mesh, these sums have 0.74 states per eV and atom at the Fermi level.", "The resistivity times λ is 12.2 × 10⁻¹⁶ Ω m² along a, 17.7 along c and 18.4 along b, with a harmonic mean of 15.6."]}, "run_times": {"this_property": ["r²SCAN single point with band energies, 3 runs (5 atoms, 360 k-points): from 19 s (bands at 112 k-points) to 30 s (bands at 320 k-points) on 4 vCPUs (AMD EPYC), summing to 69 s.", "BoltzTraP2, band interpolation and Boltzmann transport, 2 runs (5 atoms, 4 bands): 4 s (112 irreducible k-points) and 5 s (288 irreducible k-points) on 4 vCPUs (AMD EPYC).", "Together these used 5.2 vCPU-minutes."]}}